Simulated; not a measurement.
{"formula": "Cu2MoSe4", "space_group": "P-42m", "property": "one free layer's structure and bands, and the energy to peel it off the crystal", "method": {"name": "r²SCAN+rVV10, with HSE06 for the gap that is marked so", "program": "dft", "known_error": "In our tests its exfoliation energies lay within the wide scatter of measurements for three crystals and 35% under the one measurement for a fourth, the gaps of 11 monolayers were on average a fifth narrower than tunnelling spectra give on a substrate (which itself narrows them), and the ionisation energies of three dichalcogenides were within 0.15 eV of the usual values on a substrate, so that with the narrow gaps their affinities came out 0.4 to 0.6 eV too large, while wide-gap BN's ionisation energy was 1.5 eV too small. Those tests were all without HSE06."}, "notes": ["The layer's values leave out spin–orbit coupling.", "The shortest contact between the crystal's layers is Se–Se.", "The layer was relaxed with about 14 Å of vacuum between its images, keeping its symmetry, and wasn't tested for distortions or unstable vibrations. Its cell is converged to about 0.3% by its stress, with any steps made between relaxations in fixed cells.", "The space group and the ground state are the bulk crystal's, as are the sizes of the errors in the later notes, though their warnings about the method hold for the layer too.", "The remaining notes are on the crystal's structure and ground state.", "r²SCAN+rVV10 puts Cu's and Ag's filled d levels too high, so such a compound's gap is typically 0.6 to 1.1 eV too narrow, and can close."], "caution": "Some of these results are doubtful; see the notes after them.", "values": {"exfoliation_energy_meV_per_Å2": 19.2, "exfoliation_energy_meV_per_atom": 83, "exfoliation_energy_from_a_better_stacking_meV_per_Å2": 21.0, "layer_band_gap_eV": 1.08, "layer_gap_is_direct": false, "layer_least_direct_gap_eV": 1.48, "layer_valence_top_at": "M", "layer_conduction_bottom_at": "Γ", "layer_band_gap_hse06_eV": 1.65, "layer_ionisation_energy_eV": 5.44, "layer_electron_affinity_eV": 4.36, "layer_magnetic_order": "none", "layer_thickness_between_outermost_nuclei_Å": 2.81, "layer_strain_when_freed_percent": 0.0, "layer_spacing_in_the_crystal_Å": 5.48, "shortest_contact_between_layers_Å": 3.78}, "structure": {"free_layer": {"layer_group_in_its_standard_setting": "p-42m", "cell": {"a": 5.497, "b": 5.497, "gamma": 90.0}, "columns": ["element", "x", "y", "height_Å"], "atoms": [["Cu", 0.0, 0.5, 0.0], ["Cu", 0.5, 0.0, 0.0], ["Mo", 0.0, 0.0, 0.0], ["Se", 0.2443, 0.7557, -1.403], ["Se", 0.7557, 0.2443, -1.403], ["Se", 0.2443, 0.2443, 1.403], ["Se", 0.7557, 0.7557, 1.403]], "relaxed_in": "r²SCAN+rVV10"}, "bulk_crystal": {"cell": {"a": 5.497, "c": 5.48}, "sites": [["Cu", "2e", 0.5, 0, 0], ["Mo", "1a", 0, 0, 0], ["Se", "4n", 0.2441, 0.2441, 0.2566]], "relaxed_in": "r²SCAN+rVV10", "starting_structure": "a calculated one from the Alexandria database"}}, "ground_state": {"method": "r²SCAN+rVV10", "program": "dft", "energy_above_hull_meV_per_atom": 45, "magnetic_order": "none"}, "notes_on_the_results": {"notes": ["By an estimate from runs of rigid layers, the crystal would gain 1.9 meV/Å² by sliding its layers to another stacking.", "Where the edges lie is less sure than the gap, since other valleys may come close.", "In HSE06, by the DFT code, at the same positions and without spin–orbit coupling, the layer's gap is 1.65 eV, indirect by 0.46 eV. The crystal's gap in HSE06 is 1.35 eV.", "The remaining notes are on the crystal's structure and ground state.", "Another structure of this formula, one built by analogy with a form of Cu₂WSe₄, in space group I-42m, lies 8 meV per atom below the crystal."]}, "run_times": {"this_property": ["r²SCAN+rVV10 single point, 7 runs (7 atoms): from 8 s (25 k-points, cell with vacuum) to 27 s (252 k-points) on 4 vCPUs (AMD EPYC), summing to 2.1 min.", "r²SCAN+rVV10 relaxation in a fixed cell, 2 runs (7 atoms, 36 k-points, cell with vacuum, 4 steps): 21 to 25 s each on 4 vCPUs (AMD EPYC).", "r²SCAN+rVV10 single point with band energies, 2 runs (7 atoms, 25 k-points, cell with vacuum): 16 s (bands at 9 k-points) and 22 s (bands at 25 k-points) on 4 vCPUs (AMD EPYC).", "HSE06 single point with band energies (7 atoms, 36 k-points, bands at 1 k-point): 21 s on 32 vCPUs (AMD EPYC).", "HSE06 single point with band energies (7 atoms, 5×5×5 k-mesh, bands at 6 k-points): 28 s on 16 vCPUs (AMD EPYC).", "Together these used 33 vCPU-minutes."]}}